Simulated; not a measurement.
{"formula": "Y2Ti2O7", "space_group": "C2/m", "property": "quasiparticle band gap", "method": {"name": "G₀W₀ from r²SCAN with the DFT code's correction for the incomplete basis, without phonons or spin–orbit coupling, but for the values that name the coupling", "program": "The DFT code, with the basis correction from", "known_error": "In our tests on 28 compounds of Ti, V or Cr, G₀W₀ from r²SCAN with the basis correction and the self-energy's diagonal alone missed 9 measured band gaps by 0.3 eV on average (by 6% in the median) and by 0.9 at worst, and was too wide in 7 and too narrow in 2. It lay from 0.27 eV below to 2.61 eV above the 19 measured optical gaps, which excitons can lower, and differed from them by 32% in the median. Spin–orbit coupling was included in 24 of those tests."}, "notes": ["For the gap with spin–orbit coupling, each band edge is moved as the coupling moves it in r²SCAN.", "Excitons absorb light below this gap: by some tens of meV in a covalent semiconductor, by up to several tenths of an eV in an oxide, and by 1 to 4 eV where molecular ions or separate groups, such as NO₂⁻ or VO₄³⁻, hold them.", "Coordinates of k are in the reciprocal axes of the conventional cell."], "caution": "Some of these results are doubtful; see the notes after them.", "structure": {"cell": {"a": 6.768, "b": 9.361, "c": 5.218, "beta": 101.17}, "sites": [["Y", "4g", 0, 0.3098, 0], ["Ti", "4i", 0.2449, 0, 0.4027], ["O", "2c", 0, 0, 0.5], ["O", "4i", 0.4219, 0, 0.7226], ["O", "8j", 0.2337, 0.1626, 0.2082]], "relaxed_in": "r²SCAN", "starting_structure": "a calculated one from the Alexandria database"}, "values": {"band_gap_eV": 6.17, "gap_type": "indirect, but nearly direct", "valence_top_at": "zone-boundary point k = (0, 1, 0)", "conduction_bottom_at": "Γ", "least_direct_gap_eV": 6.22, "least_direct_gap_at": "zone-boundary point k = (0, 1, 0)", "numerical_error_eV": 0.25, "quasiparticle_weight_at_valence_top": 0.76, "quasiparticle_weight_at_conduction_bottom": 0.75, "gap_between_the_same_states_in_r²SCAN_eV": 4.41, "gap_between_the_same_states_with_bare_exchange_eV": null, "band_gap_with_spin_orbit_eV": 6.17, "least_direct_gap_with_spin_orbit_eV": 6.22}, "ground_state": {"method": "r²SCAN", "program": "dft", "energy_above_hull_meV_per_atom": 43, "band_gap_eV": 4.39, "magnetic_order": "none"}, "notes_on_the_results": {"notes": ["Other k-points, in another valley or along a flat band, lie so near an edge in energy that whether the gap is direct is too close to tell. Taken at face value, the conduction band is about as high at the zone-boundary point k = (0.5, 0.5, 0) as at Γ.", "In r²SCAN the conduction-band bottom is at a point near k = (0.35, 0, −0.15), where G₀W₀'s band is too near its own bottom to tell which is lower.", "On 36 k-points, with the screening and the empty bands cut off at 100 eV, G₀W₀'s gap is an unconverged 6.32 eV between the final edge states. Extrapolating the mesh, from 16 and 36 points, changes that by −0.02 eV. The DFT code's own correction for the incomplete basis, taken from two further runs on that finer mesh, one without it and one with it and with the program's own choice of bands and screening cutoff, changes it by −0.13 eV. An edge lies between the mesh's points, where the correction is interpolated. The numerical error is about ±0.25 eV, mostly from the basis. The basis's share of that error isn't measured for this crystal, but is taken as 40% of the correction, and at least 0.25 eV.", "An edge lies at a k-point that only the coarser mesh has, so the gap with bare exchange isn't given.", "The compact d levels of Ti converge very slowly with the basis in GW, so where they form a band edge, the gap rests on the DFT code's correction for that basis, and may be off by a few tenths of an eV. Its accuracy isn't established for Ti, where the error may be larger.", "Spin–orbit coupling changes r²SCAN's gap by under 0.02 eV.", "As is usual, this G₀W₀ takes only the self-energy's diagonal, and linearises the quasiparticle equation. The weights Z are from the runs without the basis correction.", "The DFT code gives the quasiparticle levels and their correction for the basis, and our own scripts extrapolate them in k-points and interpolate them onto a denser mesh of k-points.", "The remaining notes are on the crystal's structure and ground state.", "The crystal lies 43 meV per atom above another structure of this formula, one built by analogy with a form of Nd₂Ti₂O₇, in space group P2_1.", "Another structure of this formula, a measured one (COD 4030878) in space group Fd-3m, lies 34 meV per atom below the crystal."]}, "run_times": {"this_property": ["G₀W₀@r²SCAN quasiparticle energies with their ground state (11 atoms, 16 k-points, 412 bands, 100 eV screening cutoff): 21 s on 4 vCPUs (Intel Xeon).", "G₀W₀@r²SCAN quasiparticle energies with their ground state (11 atoms, 36 k-points, 412 bands, 100 eV screening cutoff): 18 s on 16 vCPUs (AMD EPYC).", "r²SCAN single point with band energies, 2 runs (11 atoms, 64 k-points): 7 s (bands at 2 k-points) and 8 s (bands at 15 k-points) on 4 vCPUs (Intel Xeon).", "G₀W₀@r²SCAN quasiparticle energies without the basis correction, with their ground state (11 atoms, 36 k-points, 412 bands, 100 eV screening cutoff): 88 s on 4 vCPUs (Intel Xeon).", "G₀W₀@r²SCAN quasiparticle energies with the basis correction, with their ground state (11 atoms, 36 k-points, 297 bands, 101 eV screening cutoff): 80 s on 4 vCPUs (Intel Xeon).", "r²SCAN+SOC single point with band energies (11 atoms, 64 k-points, with a search for the band edges over many further k-points): 10 s on 16 vCPUs (AMD EPYC).", "Together these used 21 vCPU-minutes."]}}